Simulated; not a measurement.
{"formula": "CaTi4(PO4)6", "space_group": "R-3", "property": "orbital make-up of the electronic states", "method": {"name": "r²SCAN, with Löwdin's projections of the states", "program": "our DFT code", "known_error": "In our tests on 61 crystals, our DFT code and VASP agreed within 0.05 eV on a centre and 1 point on a share nine times in ten, but another choice of orbitals often changes a share by 10 to 60% of itself, and typically moves a centre by 0.1 eV, or by 0.3 for an early metal's d and 0.7 for a metal's p."}, "notes": ["Our DFT code projects the states on free atoms' orbitals, made orthogonal by Löwdin's method, and our own script averages over energy, so counts and shares are approximate.", "A shell's centre is the mean energy of the middle 80% of its filled states, over all its element's atoms, and its marks are the means around their 10% and 90% points. Its count includes its share of the bonds, so a formally empty shell has one too.", "What a shell has below the lowest energy that is counted, as in the 2s bands of N, O and F, is left out, so its count can be short.", "Energies are from the valence-band top, and states are counted down to −12 eV. A shell may have gaps between its marks, so its centre is a mean and needn't be a level. Weight in a distant band can pull a mark far out, and the centre too.", "The shares of the highest filled and the lowest empty state are means over any states that are degenerate with them. Those within 0.3 eV can differ, since a flatter band nearby can outweigh that state.", "The rest of the states lies in shells that aren't named, such as most elements' outer s, or in no orbital, as between the atoms. Most metals' empty p shells aren't projected on, so their neighbours' counts and shares take in part of that weight.", "The empty d shell of Ca is projected on for the shares, and not for the counts.", "The d shell of Ca is wide enough to take in part of the neighbours' states, so its weight in the filled states can be too high.", "The remaining notes are on the crystal's structure and ground state.", "In a wide-gap oxide of Ti, V, Nb, Ta, Mo or W, the gap in r²SCAN is typically 0 to 15% below the measured edge of absorption, by our tests."], "structure": {"cell": {"a": 8.403, "c": 22.039}, "sites": [["Ca", "3a", 0, 0, 0], ["Ti", "6c", 0, 0, 0.1479], ["Ti", "6c", 0, 0, 0.3583], ["P", "18f", 0.0055, 0.2873, 0.7477], ["O", "18f", 0.0015, 0.812, 0.1929], ["O", "18f", -0.0088, 0.8171, 0.9135], ["O", "18f", 0.0665, 0.2134, 0.6949], ["O", "18f", 0.0671, 0.2164, 0.4047]], "relaxed_in": "r²SCAN", "starting_structure": "a calculated one from the Materials Project"}, "values": {"filled_shells": {"Ti 3d": {"electrons_per_atom": 1.9, "centre_eV": -3.8, "lower_mark_eV": -7.0, "upper_mark_eV": -1.2}, "P 3p": {"electrons_per_atom": 1.0, "centre_eV": -5.08, "lower_mark_eV": -6.1, "upper_mark_eV": -2.3}, "O 2p": {"electrons_per_atom": 5.0, "centre_eV": -2.79, "lower_mark_eV": -6.3, "upper_mark_eV": -0.4}}, "shares_within_0.3_eV_of_the_valence_band_top_percent": {"O 2p": 97, "Ti 3d": 1, "the rest": 1}, "shares_within_0.3_eV_of_the_conduction_band_bottom_percent": {"Ti 3d": 82, "O 2p": 12, "P 3p": 2, "the rest": 4}, "shares_of_the_highest_filled_state_percent": {"O 2p": 98, "Ti 3d": 1, "the rest": 1}, "shares_of_the_lowest_empty_state_percent": {"Ti 3d": 82, "O 2p": 10, "P 3p": 2, "the rest": 5}}, "ground_state": {"method": "r²SCAN", "program": "our DFT code", "energy_above_hull_meV_per_atom": 0, "magnetic_order": "none"}, "run_times": {"this_property": ["Our DFT code, r²SCAN single point with density of states, 2 runs (35 atoms, 4×4×4 k-mesh, 8×8×8 k-mesh for the density of states): 40 s to 1.9 min each on 16 vCPUs.", "Of these, the runs added for the analysis of the shells used 11 vCPU-minutes.", "Of these, the runs added for the analysis of the band edges used 31 vCPU-minutes."]}}